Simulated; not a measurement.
{"title": "H* + H* → H₂(g), at the two atoms of one dimer (Si–H and Ge–H) on H-covered Si(001)-2×1", "sort": "recombinative desorption", "process": "epitaxy on Si from the vapour, or its doping, pretreatment or contamination", "equation": "H* + H* → H₂(g)", "surface": "H-covered Si(001)-2×1: rows of dimers, eight to a cell. Each dangling bond bears H. The site is the two atoms of one dimer (Si and Ge), which each bear H. In the equation, * marks a group on the surface.", "series": [{"series": "recombinative desorption, as the site's atoms change (reaction: H* + H* → H₂(g); crystal: Si; face: (001)-2×1; cover of the other sites: H; site: the two atoms of one dimer)", "what_changes": "the site's atoms", "here": "at the two atoms of one dimer (Si–H and Ge–H)"}, {"series": "recombinative desorption, as the cover of the other sites changes (reaction: H* + H* → H₂(g); crystal: Si; face: (001)-2×1; at the two atoms of one dimer (Si–H and Ge–H))", "what_changes": "the cover of the other sites", "here": "H"}, {"series": "recombinative desorption, as the reaction changes (crystal: Si; face: (001)-2×1; cover of the other sites: H; site: the two atoms of one dimer; site's atoms: Si and Ge)", "what_changes": "the reaction", "here": "H* + H* → H₂(g), at the two atoms of one dimer (Si–H and Ge–H)"}, {"series": "recombinative desorption, as the crystal changes (reaction: H* + H* → H₂(g); face: (001)-2×1; cover of the other sites: H; strain: that of growth on Si; at the two atoms of one dimer (Si–H and Ge–H))", "what_changes": "the crystal", "here": "Si"}, {"series": "recombinative desorption, as the face changes (reaction: H* + H* → H₂(g); crystal: Si; cover of the other sites: H; site's atoms: Si and Ge)", "what_changes": "the face", "here": "(001)-2×1, at the two atoms of one dimer (Si–H and Ge–H)"}, {"series": "recombinative desorption, as the site changes (reaction: H* + H* → H₂(g); crystal: Si; face: (001)-2×1; cover of the other sites: H; site's atoms: Si and Ge)", "what_changes": "the site", "here": "at the two atoms of one dimer (Si–H and Ge–H)"}], "method": {"slab": "The slab has 7 atomic layers, and was built at the bulk's r²SCAN+rVV10 lattice constants. Its lowest two layers are held, as is the underside's ending of H. The top's reconstruction and cover were chosen, and weren't tested against others. For this record DFT relaxed all but the 64 held atoms of the slab's 160 (GeSi₁₁₁H₄₈), in a periodic cell of 15.37 by 15.37 Å at 90° (2.36 nm²) that is 25 Å high.", "dft": "Plane-wave PAW DFT in our DFT code, with a cutoff of 510 eV (around which the plane waves fade out), the single k-point (0.25, 0.25), Gaussian smearing of 0.02 eV and a dipole correction. Each gas is one molecule in a box, at the same cutoff. Structures were converged on r²SCAN+rVV10's own forces, to 0.03 eV/Å unless a doubt says otherwise, by our optimiser, in which a learned potential only chooses the next point. Each energy is then a single point with a search for lower electronic states, magnetic ones included. The values in HSE06-D3(BJ), rev-vdW-DF2, RPBE and ωB97M-V are such single points on r²SCAN+rVV10's structures, and not those methods' own minima or saddles. RPBE has no dispersion term, so can put a state that dispersion binds, as it does a large adsorbed molecule, far too high.", "search": "Paths were searched with the potential PET-MAD (PET-MAD-S 1.6, learned from r²SCAN without spin), with D3(BJ) added. From 3 choices of reacting atoms it relaxed 189 poses with the bonds half made, tried to climb from 3 of them to saddles, and drove the bonds from 20 other starts, and found 23 paths, repeats included. 3 of the lowest paths were then tried in DFT. The record gives one that runs downhill from the gas if there is one, and otherwise the lowest, preferring those without side reactions. Each saddle has a negative curvature in DFT, and was followed down on both sides. A lower path, or another reaction altogether, may exist.", "clusters": "A value “on a cluster” is the slab's in ωB97M-V, plus the named method's less ωB97M-V's on H14GeSi8, which is cut from each structure around the reacting atoms, with H on its 12 cut bonds. A gas is its own cluster. Those runs are our DFT code's, all-electron and scalar-relativistic, with the functionals in x2c-TZVPPall with added diffuse functions, and with no counterpoise correction. CCSD(T) is on restricted Hartree–Fock orbitals, with a frozen core and frozen natural orbitals, in x2c-TZVPPall, and MP2 adds the step to x2c-QZVPPall with diffuse functions, without extrapolating. Whatever the cluster leaves out, such as most of a molecule's binding by dispersion, stays the hybrid's. As a test of the cut, the change from r²SCAN+rVV10 to ωB97M-V in the barrier differs by 0.03 eV between cluster and slab, or 1% of that value.", "zero_point_terms": "They are harmonic, from the vibrations of 8 atoms at and around the reacting bonds, with all the others held. Each is for r²SCAN+rVV10's own states, and needn't suit a method whose value is between others."}, "known_errors": ["This sort of step missed our check against measurements. Against 6 measured barriers to the desorption of H₂ from Si, Ge and diamond, and of HCl and HBr from Ge, with zero-point terms added and the lowest of our mechanisms for each, r²SCAN+rVV10 was off by 0.33 eV on average (15% of their mean size), and too high in 4. On the same structures the error was 0.34 eV (15%) in HSE06-D3(BJ), 0.43 eV (19%) in rev-vdW-DF2, 0.49 eV (21%) in RPBE. Of 8 differences over 0.3 eV between those cases, r²SCAN+rVV10 had the right sign in 8, and was off by 0.63 eV (39%) on average. Most of the references rest on desorption peaks with an assumed prefactor, and are uncertain by about 15%. The largest misses, on diamond, are each for one mechanism. ", "In 94 random steps of this kind, a second search with two to four times the tries found a path more than 0.1 eV lower, or one with no barrier, in 6, where barriers averaged 1.0 eV. Six slower ones hadn't ended, and neither search can find a mechanism that wasn't among its routes.", "On our structures, mostly of non-metals, VASP's single points repeated 133 of r²SCAN+rVV10's barriers to 0.008 eV on average (1% of their mean size), and 159 reaction energies to 0.012 eV (1%). A finer k-mesh moved such values by under 0.01 eV on average (under 1%), and by 0.17 eV at most.", "Energies are electronic ones, extrapolated to no smearing, with no zero-point, thermal or entropy terms and no spin–orbit coupling. They hold for this slab and coverage, and the slab's size wasn't varied for this case."], "doubts": ["Some of these results are doubtful; see the notes after them."], "reacting_bonds": {"site_and_mechanism": "the two groups join and leave", "bonds_to_form": ["H159–H160"], "bonds_to_break": ["Si11–H159", "Ge12–H160"], "pairs_that_the_search_drew_together": ["Ge12–H159"]}, "outcome": "One saddle was found on the path.", "values": [{"quantity": "barrier", "definition": "The energy of the saddle less that of the surface before the step. The path itself starts 0.98 eV above the latter, and no barrier between those two was calculated.", "eV": {"r²SCAN+rVV10": 2.28, "CCSD(T) on a cluster": 2.54, "HSE06-D3(BJ)": 2.28, "rev-vdW-DF2": 2.07, "RPBE": 2.09, "ωB97M-V": 2.53}, "agreement": "The slab's 4 methods with dispersion span 0.46 eV, or 20% of r²SCAN+rVV10's value.", "zero_point_term_to_add_eV": {"r²SCAN+rVV10": -0.09}}, {"quantity": "reverse barrier", "definition": "The energy of the saddle less that of the path's end.", "eV": {"r²SCAN+rVV10": 0.49, "CCSD(T) on a cluster": 0.68, "HSE06-D3(BJ)": 0.53, "rev-vdW-DF2": 0.61, "RPBE": 0.68, "ωB97M-V": 0.63}, "agreement": "The slab's 4 methods with dispersion span 0.14 eV, or 29% of r²SCAN+rVV10's value.", "zero_point_term_to_add_eV": {"r²SCAN+rVV10": 0.01}}, {"quantity": "reaction energy", "definition": "The energy of the products apart less that of the surface before the step. It's negative where the step releases energy. The surface after is the lowest of 3 relaxed forms.", "eV": {"r²SCAN+rVV10": 1.84, "CCSD(T) on a cluster": 1.92, "HSE06-D3(BJ)": 1.83, "rev-vdW-DF2": 1.52, "RPBE": 1.39, "ωB97M-V": 2.0}, "agreement": "The slab's 4 methods with dispersion agree on the sign, and span 0.48 eV, or 26% of r²SCAN+rVV10's value. RPBE, without dispersion, has the same sign as r²SCAN+rVV10.", "zero_point_term_to_add_eV": {"r²SCAN+rVV10": -0.15}}, {"quantity": "reaction energy before anything leaves", "definition": "The energy of the path's end less that of the surface before the step.", "eV": {"r²SCAN+rVV10": 1.79, "CCSD(T) on a cluster": 1.86, "HSE06-D3(BJ)": 1.74, "rev-vdW-DF2": 1.46, "RPBE": 1.41, "ωB97M-V": 1.9}, "agreement": "The slab's 4 methods with dispersion agree on the sign, and span 0.44 eV, or 25% of r²SCAN+rVV10's value. RPBE, without dispersion, has the same sign as r²SCAN+rVV10.", "zero_point_term_to_add_eV": {"r²SCAN+rVV10": -0.1}}, {"quantity": "desorption energy of what leaves", "definition": "The energy of the products apart less that of the path's end. It includes the surface's relaxation afterwards, and no barrier to it was searched for.", "eV": {"r²SCAN+rVV10": 0.05, "CCSD(T) on a cluster": 0.06, "HSE06-D3(BJ)": 0.09, "rev-vdW-DF2": 0.06, "RPBE": -0.02, "ωB97M-V": 0.1}, "agreement": "The slab's 4 methods with dispersion agree on the sign, and span 0.05 eV.", "zero_point_term_to_add_eV": {"r²SCAN+rVV10": -0.05}}], "rate_constants": {"about": "log₁₀ of rates in s⁻¹ over one saddle at one site, by harmonic transition-state theory. Each takes its method's energies, and r²SCAN+rVV10's quantum vibrations of the atoms that the zero-point terms cover, with those under 50 cm⁻¹ raised to that. The spread is that of the methods with dispersion. It isn't the whole error, since tunnelling, other paths, anharmonic motion and the other atoms' entropy are left out. None is given where a barrier is too low for the theory, or from a molecule that the method binds by under 3kT. They haven't been checked against measurements, and aren't rates of growth or etching.", "tables": [{"of": "From the surface before the step over the saddle.", "rates": [{"celsius": 400, "log10_per_second": {"r²SCAN+rVV10": -3.2, "CCSD(T) on a cluster": -5.1, "HSE06-D3(BJ)": -3.1, "rev-vdW-DF2": -1.6, "RPBE": -1.7, "ωB97M-V": -5.0}, "spread_in_decades": 3.5}, {"celsius": 600, "log10_per_second": {"r²SCAN+rVV10": 0.7, "CCSD(T) on a cluster": -0.8, "HSE06-D3(BJ)": 0.7, "rev-vdW-DF2": 1.9, "RPBE": 1.8, "ωB97M-V": -0.8}, "spread_in_decades": 2.7}, {"celsius": 800, "log10_per_second": {"r²SCAN+rVV10": 3.1, "CCSD(T) on a cluster": 1.9, "HSE06-D3(BJ)": 3.1, "rev-vdW-DF2": 4.1, "RPBE": 4.0, "ωB97M-V": 1.9}, "spread_in_decades": 2.2}, {"celsius": 1000, "log10_per_second": {"r²SCAN+rVV10": 4.7, "CCSD(T) on a cluster": 3.7, "HSE06-D3(BJ)": 4.8, "rev-vdW-DF2": 5.6, "RPBE": 5.5, "ωB97M-V": 3.7}, "spread_in_decades": 1.9}]}]}, "notes": ["HSE06-D3(BJ)'s values are less sure, since the program warned of the path's end and the surface after the step (dispersion reference change)."], "states": {"about": "All of these are r²SCAN+rVV10's, unless a key names another method. An atom's number is its place in the cell, and a bonded neighbour is any atom within about 1.3 times the sum of the covalent radii, which at a saddle can be a mere contact. Energies count from the surface before the step, with any arriving gas far away. An imaginary wavenumber is from DFT's curvature along a direction that the optimiser's model gave, so its size is a lower limit. Stiff vibrations are the harmonic ones above 1300 cm⁻¹, of the atoms around the reacting bonds alone. Bader's charges are left out where their basins were doubtful, and on a slab with covalent bonds between like atoms, where their signs can mislead. Löwdin's are on another scale, and are too positive by the electrons that their orbitals miss, as their mean shows. A slab's gap and edges are those of the whole thin slab at its k-points, surface states and underside included, so they aren't the material's own. Those points omit Γ, so they can overstate even the slab's gap, and serve only to compare states. Where a molecule has no bound empty level, its LUMO is a state of its box. The dipole is the whole cell's, and is positive where its positive end is on top.", "in_order": [{"state": "the surface before the step", "is": "a minimum", "energy_eV": 0.0, "lengths_Å": {"H159–H160": 3.54, "Si11–H159": 1.49, "Ge12–H160": 1.54, "Ge12–H159": 3.29}, "stiff_vibrations_per_cm": [2064, 2160], "bonded_neighbours_Å": {"Si11": "H159 1.49, Si27 2.35, Si23 2.35, Ge12 2.45", "Ge12": "H160 1.54, Si24 2.39, Si28 2.39, Si11 2.45", "H159": "Si11 1.49", "H160": "Ge12 1.54"}, "loewdin_charges_e": {"Si11": 0.18, "Ge12": 0.03, "H159": -0.04, "H160": -0.01, "mean of all atoms": 0.04}, "gap_eV": {"r²SCAN+rVV10": 1.98, "HSE06-D3(BJ)": 2.44}, "band_edges_from_the_vacuum_eV": {"r²SCAN+rVV10": {"highest_filled": -5.37, "lowest_empty": -3.39}, "HSE06-D3(BJ)": {"highest_filled": -5.62, "lowest_empty": -3.18}}, "dipole_e_Å": 0.21}, {"state": "the path's start", "is": "a minimum", "energy_eV": 0.98, "lengths_Å": {"H159–H160": 2.34, "Si11–H159": 1.49, "Ge12–H160": 1.85, "Ge12–H159": 4.15}, "other_bonds_since_the_reactants": "Si11–H160 formed, and Si11–Ge12 parted"}, {"state": "the saddle", "is": "a saddle", "energy_eV": 2.28, "lengths_Å": {"H159–H160": 1.01, "Si11–H159": 1.65, "Ge12–H160": 2.11, "Ge12–H159": 3.05}, "angles_deg": {"Si11–H159–H160": 74, "Ge12–H160–H159": 154}, "imaginary_wavenumber_per_cm": 901, "stiff_vibrations_per_cm": [1509, 1777], "bonded_neighbours_Å": {"Si11": "H159 1.65, H160 1.68, Si23 2.34, Si27 2.34, Ge12 2.53", "Ge12": "Si24 2.45, Si28 2.45, Si11 2.53", "H159": "Si11 1.65", "H160": "Si11 1.68"}, "loewdin_charges_e": {"Si11": 0.24, "Ge12": -0.24, "H159": 0.05, "H160": 0.16, "mean of all atoms": 0.04}, "gap_eV": {"r²SCAN+rVV10": 1.82, "HSE06-D3(BJ)": 2.21}, "dipole_e_Å": 0.25}, {"state": "the path's end", "is": "a minimum", "energy_eV": 1.79, "lengths_Å": {"H159–H160": 0.75, "Si11–H159": 3.03, "Ge12–H160": 3.91, "Ge12–H159": 4.4}, "stiff_vibrations_per_cm": [4367], "bonded_neighbours_Å": {"Si11": "Si27 2.33, Si23 2.33, Ge12 2.41", "Ge12": "Si11 2.41, Si28 2.46, Si24 2.46", "H159": "H160 0.75", "H160": "H159 0.75"}, "loewdin_charges_e": {"Si11": 0.27, "Ge12": -0.2, "H159": 0.04, "H160": 0.04, "mean of all atoms": 0.04}, "gap_eV": {"r²SCAN+rVV10": 1.31, "HSE06-D3(BJ)": 1.72}, "dipole_e_Å": 0.18}, {"state": "the surface after the step", "is": "a minimum", "bonded_neighbours_Å": {"Si11": "Si23 2.33, Si27 2.33, Ge12 2.40", "Ge12": "Si11 2.40, Si24 2.46, Si28 2.46"}, "loewdin_charges_e": {"Si11": 0.26, "Ge12": -0.19, "mean of all atoms": 0.04}, "gap_eV": {"r²SCAN+rVV10": 1.22, "HSE06-D3(BJ)": 1.63}, "band_edges_from_the_vacuum_eV": {"r²SCAN+rVV10": {"highest_filled": -5.27, "lowest_empty": -4.05}, "HSE06-D3(BJ)": {"highest_filled": -5.46, "lowest_empty": -3.83}}, "dipole_e_Å": 0.15}, {"state": "the leaving gas", "is": "a molecule of H₂", "lengths_Å": {"H159–H160": 0.74}, "stiff_vibrations_per_cm": [4428], "bonded_neighbours_Å": {"H159": "H160 0.74", "H160": "H159 0.74"}, "loewdin_charges_e": {"H159": 0.04, "H160": 0.04, "mean of all atoms": 0.04}, "homo_lumo_gap_eV": {"r²SCAN+rVV10": 10.91, "HSE06-D3(BJ)": 11.49}}]}, "structures": {"about": "Positions in Å of the reacting groups and the atoms that hold them, with the vacuum along +z. The slab is periodic in its plane, so two bonded atoms may be printed a cell apart. The minima and saddles are r²SCAN+rVV10's.", "the path's start": "Si11 8.04 7.69 15.00; Ge12 11.38 7.69 15.40; Si23 7.78 5.73 13.75; Si24 11.44 5.82 13.80; Si27 7.78 9.65 13.75; Si28 11.44 9.56 13.80; H159 7.33 7.69 16.31; H160 9.54 7.69 15.53", "the saddle": "Si11 8.56 7.69 14.67; Ge12 11.01 7.69 15.32; Si23 7.80 5.69 13.73; Si24 11.41 5.80 13.80; Si27 7.80 9.68 13.73; Si28 11.41 9.57 13.80; H159 8.11 7.69 16.27; H160 9.12 7.69 16.26", "the path's end": "Si11 8.76 7.69 14.56; Ge12 11.04 7.69 15.37; Si23 7.79 5.73 13.76; Si24 11.42 5.82 13.81; Si27 7.78 9.64 13.76; Si28 11.42 9.55 13.81; H159 6.94 7.66 16.98; H160 7.62 7.66 17.27"}, "notes_on_the_results": {"doubts": ["As relaxed, the path's start differs from the surface as it was built and described: it has gained 1 Si–H bond and has lost 1 Si–Ge bond.", "The path's start lies 0.98 eV above the surface before the step. No path up to it was converged, so a higher saddle may lie there.", "By the path's start, Si11–Ge12 parted too. The equation doesn't show that, and the energies include it."]}, "run_times": ["relaxations with the learned potential PET-MAD and D3(BJ) (160 atoms): 26 s on 8 vCPUs (Intel Xeon).", "search for the step's paths with the learned potential PET-MAD and D3(BJ) (160 atoms): 1,458 s on 16 vCPUs (AMD EPYC).", "r²SCAN+rVV10 relaxation in our DFT code, with the learned potential PET-MAD choosing the steps, 4 runs (158 to 160 atoms): 59 to 90 s each on 16 vCPUs (AMD EPYC, Intel Xeon).", "r²SCAN+rVV10 single point in our DFT code, with a search for lower electronic states, 8 runs (158 to 160 atoms): 88 to 451 s each on 16 vCPUs (AMD EPYC, Intel Xeon).", "r²SCAN+rVV10 search for saddles and their ends in our DFT code, with the learned potential PET-MAD choosing the steps (160 atoms): 1,665 s on 16 vCPUs (AMD EPYC).", "r²SCAN+rVV10 relaxation of a molecule in our DFT code, with the learned potential PET-MAD choosing the steps (2 atoms): 25 s on 8 vCPUs (Intel Xeon).", "r²SCAN+rVV10 single point of a molecule in our DFT code, with a search for lower electronic states (2 atoms): 51 s on 8 vCPUs (Intel Xeon).", "rev-vdW-DF2 single point of a molecule in our DFT code, with a search for lower electronic states (2 atoms): 26 s on 8 vCPUs (Intel Xeon).", "RPBE single point of a molecule in our DFT code, with a search for lower electronic states (2 atoms): 67 s on 8 vCPUs (Intel Xeon).", "HSE06-D3(BJ) single point of a molecule in our DFT code, with a search for lower electronic states (2 atoms): 39 s on 8 vCPUs (Intel Xeon).", "ωB97M-V single point of a molecule in our DFT code, with a search for lower electronic states (2 atoms): 170 s on 8 vCPUs (Intel Xeon).", "rev-vdW-DF2 single point in our DFT code, with a search for lower electronic states (160 atoms): 58 s on 16 vCPUs (AMD EPYC).", "RPBE single point in our DFT code, with a search for lower electronic states (160 atoms): 45 s on 16 vCPUs (AMD EPYC).", "HSE06-D3(BJ) single point in our DFT code, with a search for lower electronic states (160 atoms): 23 s on one H200.", "ωB97M-V single point in our DFT code, with a search for lower electronic states (160 atoms): 66 s on one H200.", "rev-vdW-DF2 single points on 3 structures in our DFT code, with a search for lower electronic states (160 atoms): 215 s on 16 vCPUs (AMD EPYC).", "RPBE single points on 3 structures in our DFT code, with a search for lower electronic states (160 atoms): 171 s on 16 vCPUs (AMD EPYC).", "HSE06-D3(BJ) single points on 3 structures in our DFT code, with a search for lower electronic states (160 atoms): 2,498 s on 16 vCPUs (AMD EPYC).", "a run of our DFT code that needed more memory (160 atoms): 11,177 s on 16 vCPUs (Intel Xeon).", "ωB97M-V single points on 3 structures in our DFT code, with a search for lower electronic states (160 atoms): 188 s on one H100.", "r²SCAN+rVV10 force constants by finite differences in our DFT code, 4 runs (158 to 160 atoms): 485 to 1,512 s each on 16 vCPUs (AMD EPYC, Intel Xeon).", "r²SCAN+rVV10 force constants by finite differences in our DFT code (2 atoms): 254 s on 8 vCPUs (Intel Xeon).", "single points of a molecule or a capped cluster in HSE06-D3(BJ), ωB97M-V, r²SCAN+rVV10, in a triple-zeta basis, in our DFT code, 5 runs (2 to 23 atoms): 5 to 50 s each on 8 vCPUs (AMD EPYC, Intel Xeon).", "CCSD(T) of a molecule or a capped cluster in a triple-zeta basis, with MP2 in a quadruple-zeta one, in our DFT code, 4 runs (21 to 23 atoms): 96 to 175 s each on 32 vCPUs (AMD EPYC 9755, Intel Xeon).", "CCSD(T) of a molecule or a capped cluster in a triple-zeta basis, with MP2 in a quadruple-zeta one, in our DFT code (2 atoms): 5 s on 8 vCPUs (Intel Xeon)."]}